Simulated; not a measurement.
{"series": "F, at the dangling bond that H109 leaves in a stack of SiO₂ on Si(001) (model 3), and in stacks of the same bonding, by the channel's share of Ge", "what_changes": "the channel's share of Ge", "about": "These values are gathered from the members' own records, and the series may have further members that aren't given here. A pair of members is compared in the methods that have both. The methods disagree on it if two put it in opposite orders, each by more than any stated margin, and it's otherwise too close to tell if one is within that margin. Signs are counted likewise. A percentage is null where the mean size is within the margin. Agreement between methods doesn't show that they're right.", "quantities": [{"quantity": "the binding energy against the free atoms or radicals, in eV, with the Fermi level at mid-gap in the material that each member names", "methods_and_checks": [{"for": ["0%: a dangling bond on Si, backed by three Si (a model of the Pb1 centre), with Si"], "about": "Plane-wave PAW DFT, with waves that fade out about a cutoff of 510 eV and end at 561, the one k-point (¼, ¼, ¼) and 0.01 eV of Gaussian smearing. The meta-GGA r²SCAN and the screened hybrid HSE06 each relaxed all the atoms, at a fixed lattice. The learned potential PET-MAD proposed the forms. Each defect is in its lowest held charge, and a group such as OH is whole unless a note says otherwise. A layer's band edges are calculated apart, in the same functional on a k-mesh, and lined up by the potential at its inner atoms. They are the bulk material's, and lack a thin layer's confinement, though a monolayer's are those of the lone sheet. A crystal's have r²SCAN's shift from spin–orbit coupling, which nothing else has, and a glass's lie in the tails of its bands. Against 10 measured activation energies of H₂'s reaction with dangling bonds and of the H's loss, with zero-point terms, HSE06 was 0.35 eV off on average (16% of their size). That missed our marks, but beat predicting no change between like cases. The others' mean misses were: HISS 0.36 eV (17%), r²SCAN 0.39 eV (18%). At the Si and Ge of a channel, its barriers counted from H₂ in the gas were on average 0.33 eV too low (21%), and its energies to free an H atom 0.48 eV too high (18%). Some of the measured barriers count from H₂ dissolved in the oxide, which could move that first error by 0.1 eV (6%) either way. Those are all in Si, SiGe, SiC or SiO₂, and no other material's, passivant's or step's energy was checked. r²SCAN's anharmonic X–H stretches were on average 2.6% from 12 measured ones, some of them on free surfaces. That failed our check, as it did no better between like cases than predicting no change. Against 10 measured levels of dangling bonds at Si and SiC under SiO₂, HSE06 was 0.58 eV off on average (28% of the gap). That failed our check, as it did no better between like cases than predicting no change. On Si its +1/0 levels were on average 0.31 eV too low (28%), and its 0/−1 levels 0.13 eV too high (12%). On SiC those of a C adatom over a second-layer C, which may not be the measured centre, were 2.01 eV too high (62%). Against 46 measured levels of main-group defects in bulk crystals, placed in the middle of such stacks' channels, HSE06 gave a value for 43, and was 0.13 eV off on average (7% of the gap). That missed our marks, but beat predicting no change between like cases. Against 24 measured levels of transition metals placed likewise, HSE06 was 0.18 eV off on average (13% of the gap). That passed our check. Against 9 measured levels in insulators, which are less surely assigned, HSE06 gave a value for 7, and was 0.54 eV off on average (8% of the insulator's calculated gap), mostly too low. That missed our marks, but beat predicting no change between like cases. Against 36 measured valence offsets at insulators, HSE06 was 0.73 eV off on average (36% of their size), mostly too low. That missed our marks, but beat predicting no change between like cases. HSE06's isotropic hyperfine couplings were a median of 22% from 9 measured ones. That missed our marks, but beat predicting no change between like cases. For SiO₂ on Si(001) (model 3), the HSE06 barrier for holes from Si into amorphous SiO₂, as a mean over its interfaces, is 0.69 eV (15%) under the median of 4 laboratories' measurements. For SiO₂ on Si(001) (model 3), the HSE06 barrier for electrons from the valence edge of Si into amorphous SiO₂, as a mean over its interfaces, is 0.55 eV (13%) under the median of 2 laboratories' measurements. On SiO₂ on Si(001) (model 3): The disorder of so small a cell leaves a built-in field of about 0.5 V/nm in the film, in HSE06, which shifts its levels with depth."}, {"for": ["25%: a dangling bond on Si, backed by two Si and one Ge (a model of the Pb1 centre), with Si₀.₇₅Ge₀.₂₅"], "about": "Plane-wave PAW DFT, with waves that fade out about a cutoff of 510 eV and end at 561, the one k-point (¼, ¼, ¼) and 0.01 eV of Gaussian smearing. The meta-GGA r²SCAN and the screened hybrid HSE06 each relaxed all the atoms, at a fixed lattice. The learned potential PET-MAD proposed the forms. Each defect is in its lowest held charge, and a group such as OH is whole unless a note says otherwise. A layer's band edges are calculated apart, in the same functional on a k-mesh, and lined up by the potential at its inner atoms. They are the bulk material's, and lack a thin layer's confinement, though a monolayer's are those of the lone sheet. A crystal's have r²SCAN's shift from spin–orbit coupling, which nothing else has, and a glass's lie in the tails of its bands. Against 10 measured activation energies of H₂'s reaction with dangling bonds and of the H's loss, with zero-point terms, HSE06 was 0.35 eV off on average (16% of their size). That missed our marks, but beat predicting no change between like cases. The others' mean misses were: HISS 0.36 eV (17%), r²SCAN 0.39 eV (18%). At the Si and Ge of a channel, its barriers counted from H₂ in the gas were on average 0.33 eV too low (21%), and its energies to free an H atom 0.48 eV too high (18%). Some of the measured barriers count from H₂ dissolved in the oxide, which could move that first error by 0.1 eV (6%) either way. Those are all in Si, SiGe, SiC or SiO₂, and no other material's, passivant's or step's energy was checked. r²SCAN's anharmonic X–H stretches were on average 2.6% from 12 measured ones, some of them on free surfaces. That failed our check, as it did no better between like cases than predicting no change. Against 10 measured levels of dangling bonds at Si and SiC under SiO₂, HSE06 was 0.58 eV off on average (28% of the gap). That failed our check, as it did no better between like cases than predicting no change. On Si its +1/0 levels were on average 0.31 eV too low (28%), and its 0/−1 levels 0.13 eV too high (12%). On SiC those of a C adatom over a second-layer C, which may not be the measured centre, were 2.01 eV too high (62%). Against 46 measured levels of main-group defects in bulk crystals, placed in the middle of such stacks' channels, HSE06 gave a value for 43, and was 0.13 eV off on average (7% of the gap). That missed our marks, but beat predicting no change between like cases. Against 24 measured levels of transition metals placed likewise, HSE06 was 0.18 eV off on average (13% of the gap). That passed our check. Against 9 measured levels in insulators, which are less surely assigned, HSE06 gave a value for 7, and was 0.54 eV off on average (8% of the insulator's calculated gap), mostly too low. That missed our marks, but beat predicting no change between like cases. Against 36 measured valence offsets at insulators, HSE06 was 0.73 eV off on average (36% of their size), mostly too low. That missed our marks, but beat predicting no change between like cases. HSE06's isotropic hyperfine couplings were a median of 22% from 9 measured ones. That missed our marks, but beat predicting no change between like cases. On SiO₂ on strained Si₀.₇₅Ge₀.₂₅(001): The disorder of so small a cell leaves a built-in field of about 0.5 V/nm in the film, in HSE06, which shifts its levels with depth. The alloy's order has two planes of pure Si and two of half Ge in turn, which a trend with depth will follow. The three planes beside interface 2 have no Ge."}, {"for": ["50%: a dangling bond on Si, backed by two Si and one Ge (a model of the Pb1 centre), with Si₀.₅Ge₀.₅"], "about": "Plane-wave PAW DFT, with waves that fade out about a cutoff of 510 eV and end at 561, the one k-point (¼, ¼, ¼) and 0.01 eV of Gaussian smearing. The meta-GGA r²SCAN and the screened hybrid HSE06 each relaxed all the atoms, at a fixed lattice. The learned potential PET-MAD proposed the forms. Each defect is in its lowest held charge, and a group such as OH is whole unless a note says otherwise. A layer's band edges are calculated apart, in the same functional on a k-mesh, and lined up by the potential at its inner atoms. They are the bulk material's, and lack a thin layer's confinement, though a monolayer's are those of the lone sheet. A crystal's have r²SCAN's shift from spin–orbit coupling, which nothing else has, and a glass's lie in the tails of its bands. Against 10 measured activation energies of H₂'s reaction with dangling bonds and of the H's loss, with zero-point terms, HSE06 was 0.35 eV off on average (16% of their size). That missed our marks, but beat predicting no change between like cases. The others' mean misses were: HISS 0.36 eV (17%), r²SCAN 0.39 eV (18%). At the Si and Ge of a channel, its barriers counted from H₂ in the gas were on average 0.33 eV too low (21%), and its energies to free an H atom 0.48 eV too high (18%). Some of the measured barriers count from H₂ dissolved in the oxide, which could move that first error by 0.1 eV (6%) either way. Those are all in Si, SiGe, SiC or SiO₂, and no other material's, passivant's or step's energy was checked. r²SCAN's anharmonic X–H stretches were on average 2.6% from 12 measured ones, some of them on free surfaces. That failed our check, as it did no better between like cases than predicting no change. Against 10 measured levels of dangling bonds at Si and SiC under SiO₂, HSE06 was 0.58 eV off on average (28% of the gap). That failed our check, as it did no better between like cases than predicting no change. On Si its +1/0 levels were on average 0.31 eV too low (28%), and its 0/−1 levels 0.13 eV too high (12%). On SiC those of a C adatom over a second-layer C, which may not be the measured centre, were 2.01 eV too high (62%). Against 46 measured levels of main-group defects in bulk crystals, placed in the middle of such stacks' channels, HSE06 gave a value for 43, and was 0.13 eV off on average (7% of the gap). That missed our marks, but beat predicting no change between like cases. Against 24 measured levels of transition metals placed likewise, HSE06 was 0.18 eV off on average (13% of the gap). That passed our check. Against 9 measured levels in insulators, which are less surely assigned, HSE06 gave a value for 7, and was 0.54 eV off on average (8% of the insulator's calculated gap), mostly too low. That missed our marks, but beat predicting no change between like cases. Against 36 measured valence offsets at insulators, HSE06 was 0.73 eV off on average (36% of their size), mostly too low. That missed our marks, but beat predicting no change between like cases. HSE06's isotropic hyperfine couplings were a median of 22% from 9 measured ones. That missed our marks, but beat predicting no change between like cases. For SiO₂ on strained Si₀.₅Ge₀.₅(001), the HSE06 barrier for electrons from Si₀.₅Ge₀.₅ into amorphous SiO₂, as a mean over its interfaces, is 0.70 eV (23%) under one laboratory's measurement. On SiO₂ on strained Si₀.₅Ge₀.₅(001): The disorder of so small a cell leaves a built-in field of about 0.5 V/nm in the film, in HSE06, which shifts its levels with depth."}], "members": [{"member": "0%: a dangling bond on Si, backed by three Si (a model of the Pb1 centre), with Si", "note": "The stack was built round an H atom at this site, so a larger passivant may have less room than one that was there as the insulator grew.", "HSE06": 5.34, "HISS": 5.45, "r²SCAN": 5.5}, {"member": "25%: a dangling bond on Si, backed by two Si and one Ge (a model of the Pb1 centre), with Si₀.₇₅Ge₀.₂₅", "note": "The stack was built round an H atom at this site, so a larger passivant may have less room than one that was there as the insulator grew.", "HSE06": 5.36, "HISS": 5.46, "r²SCAN": 5.52}, {"member": "50%: a dangling bond on Si, backed by two Si and one Ge (a model of the Pb1 centre), with Si₀.₅Ge₀.₅", "note": "The stack was built round an H atom at this site, so a larger passivant may have less room than one that was there as the insulator grew.", "HSE06": 5.35, "HISS": 5.46, "r²SCAN": 5.5}], "agreement": {"margin": 0.05, "all methods": {"on_each_member's_sign": {"agree": 3, "disagree": 0}, "on_each_pair's_order": {"agree": 0, "disagree": 0, "too_close_to_tell": 3}}, "HISS against HSE06": {"on_each_member's_sign": {"agree": 3, "disagree": 0}, "on_each_pair's_order": {"agree": 0, "disagree": 0, "too_close_to_tell": 3}, "mean_difference": 0.107, "mean_absolute_difference_as_percent_of_the_mean_size": 2.0, "mean_absolute_difference_in_changes_between_members_as_percent_of_their_mean_size": null}, "r²SCAN against HSE06": {"on_each_member's_sign": {"agree": 3, "disagree": 0}, "on_each_pair's_order": {"agree": 0, "disagree": 0, "too_close_to_tell": 3}, "mean_difference": 0.157, "mean_absolute_difference_as_percent_of_the_mean_size": 2.9, "mean_absolute_difference_in_changes_between_members_as_percent_of_their_mean_size": null}}}, {"quantity": "the energy that passivation takes up, in eV, with atoms exchanged with their elements and the Fermi level at mid-gap in the material that each member names", "methods_and_checks": [{"for": ["0%: a dangling bond on Si, backed by three Si (a model of the Pb1 centre), with Si"], "about": "Plane-wave PAW DFT, with waves that fade out about a cutoff of 510 eV and end at 561, the one k-point (¼, ¼, ¼) and 0.01 eV of Gaussian smearing. The meta-GGA r²SCAN and the screened hybrid HSE06 each relaxed all the atoms, at a fixed lattice. The learned potential PET-MAD proposed the forms. Each defect is in its lowest held charge, and a group such as OH is whole unless a note says otherwise. A layer's band edges are calculated apart, in the same functional on a k-mesh, and lined up by the potential at its inner atoms. They are the bulk material's, and lack a thin layer's confinement, though a monolayer's are those of the lone sheet. A crystal's have r²SCAN's shift from spin–orbit coupling, which nothing else has, and a glass's lie in the tails of its bands. Against 10 measured activation energies of H₂'s reaction with dangling bonds and of the H's loss, with zero-point terms, HSE06 was 0.35 eV off on average (16% of their size). That missed our marks, but beat predicting no change between like cases. The others' mean misses were: HISS 0.36 eV (17%), r²SCAN 0.39 eV (18%). At the Si and Ge of a channel, its barriers counted from H₂ in the gas were on average 0.33 eV too low (21%), and its energies to free an H atom 0.48 eV too high (18%). Some of the measured barriers count from H₂ dissolved in the oxide, which could move that first error by 0.1 eV (6%) either way. Those are all in Si, SiGe, SiC or SiO₂, and no other material's, passivant's or step's energy was checked. r²SCAN's anharmonic X–H stretches were on average 2.6% from 12 measured ones, some of them on free surfaces. That failed our check, as it did no better between like cases than predicting no change. Against 10 measured levels of dangling bonds at Si and SiC under SiO₂, HSE06 was 0.58 eV off on average (28% of the gap). That failed our check, as it did no better between like cases than predicting no change. On Si its +1/0 levels were on average 0.31 eV too low (28%), and its 0/−1 levels 0.13 eV too high (12%). On SiC those of a C adatom over a second-layer C, which may not be the measured centre, were 2.01 eV too high (62%). Against 46 measured levels of main-group defects in bulk crystals, placed in the middle of such stacks' channels, HSE06 gave a value for 43, and was 0.13 eV off on average (7% of the gap). That missed our marks, but beat predicting no change between like cases. Against 24 measured levels of transition metals placed likewise, HSE06 was 0.18 eV off on average (13% of the gap). That passed our check. Against 9 measured levels in insulators, which are less surely assigned, HSE06 gave a value for 7, and was 0.54 eV off on average (8% of the insulator's calculated gap), mostly too low. That missed our marks, but beat predicting no change between like cases. Against 36 measured valence offsets at insulators, HSE06 was 0.73 eV off on average (36% of their size), mostly too low. That missed our marks, but beat predicting no change between like cases. HSE06's isotropic hyperfine couplings were a median of 22% from 9 measured ones. That missed our marks, but beat predicting no change between like cases. For SiO₂ on Si(001) (model 3), the HSE06 barrier for holes from Si into amorphous SiO₂, as a mean over its interfaces, is 0.69 eV (15%) under the median of 4 laboratories' measurements. For SiO₂ on Si(001) (model 3), the HSE06 barrier for electrons from the valence edge of Si into amorphous SiO₂, as a mean over its interfaces, is 0.55 eV (13%) under the median of 2 laboratories' measurements. On SiO₂ on Si(001) (model 3): The disorder of so small a cell leaves a built-in field of about 0.5 V/nm in the film, in HSE06, which shifts its levels with depth."}, {"for": ["25%: a dangling bond on Si, backed by two Si and one Ge (a model of the Pb1 centre), with Si₀.₇₅Ge₀.₂₅"], "about": "Plane-wave PAW DFT, with waves that fade out about a cutoff of 510 eV and end at 561, the one k-point (¼, ¼, ¼) and 0.01 eV of Gaussian smearing. The meta-GGA r²SCAN and the screened hybrid HSE06 each relaxed all the atoms, at a fixed lattice. The learned potential PET-MAD proposed the forms. Each defect is in its lowest held charge, and a group such as OH is whole unless a note says otherwise. A layer's band edges are calculated apart, in the same functional on a k-mesh, and lined up by the potential at its inner atoms. They are the bulk material's, and lack a thin layer's confinement, though a monolayer's are those of the lone sheet. A crystal's have r²SCAN's shift from spin–orbit coupling, which nothing else has, and a glass's lie in the tails of its bands. Against 10 measured activation energies of H₂'s reaction with dangling bonds and of the H's loss, with zero-point terms, HSE06 was 0.35 eV off on average (16% of their size). That missed our marks, but beat predicting no change between like cases. The others' mean misses were: HISS 0.36 eV (17%), r²SCAN 0.39 eV (18%). At the Si and Ge of a channel, its barriers counted from H₂ in the gas were on average 0.33 eV too low (21%), and its energies to free an H atom 0.48 eV too high (18%). Some of the measured barriers count from H₂ dissolved in the oxide, which could move that first error by 0.1 eV (6%) either way. Those are all in Si, SiGe, SiC or SiO₂, and no other material's, passivant's or step's energy was checked. r²SCAN's anharmonic X–H stretches were on average 2.6% from 12 measured ones, some of them on free surfaces. That failed our check, as it did no better between like cases than predicting no change. Against 10 measured levels of dangling bonds at Si and SiC under SiO₂, HSE06 was 0.58 eV off on average (28% of the gap). That failed our check, as it did no better between like cases than predicting no change. On Si its +1/0 levels were on average 0.31 eV too low (28%), and its 0/−1 levels 0.13 eV too high (12%). On SiC those of a C adatom over a second-layer C, which may not be the measured centre, were 2.01 eV too high (62%). Against 46 measured levels of main-group defects in bulk crystals, placed in the middle of such stacks' channels, HSE06 gave a value for 43, and was 0.13 eV off on average (7% of the gap). That missed our marks, but beat predicting no change between like cases. Against 24 measured levels of transition metals placed likewise, HSE06 was 0.18 eV off on average (13% of the gap). That passed our check. Against 9 measured levels in insulators, which are less surely assigned, HSE06 gave a value for 7, and was 0.54 eV off on average (8% of the insulator's calculated gap), mostly too low. That missed our marks, but beat predicting no change between like cases. Against 36 measured valence offsets at insulators, HSE06 was 0.73 eV off on average (36% of their size), mostly too low. That missed our marks, but beat predicting no change between like cases. HSE06's isotropic hyperfine couplings were a median of 22% from 9 measured ones. That missed our marks, but beat predicting no change between like cases. On SiO₂ on strained Si₀.₇₅Ge₀.₂₅(001): The disorder of so small a cell leaves a built-in field of about 0.5 V/nm in the film, in HSE06, which shifts its levels with depth. The alloy's order has two planes of pure Si and two of half Ge in turn, which a trend with depth will follow. The three planes beside interface 2 have no Ge."}, {"for": ["50%: a dangling bond on Si, backed by two Si and one Ge (a model of the Pb1 centre), with Si₀.₅Ge₀.₅"], "about": "Plane-wave PAW DFT, with waves that fade out about a cutoff of 510 eV and end at 561, the one k-point (¼, ¼, ¼) and 0.01 eV of Gaussian smearing. The meta-GGA r²SCAN and the screened hybrid HSE06 each relaxed all the atoms, at a fixed lattice. The learned potential PET-MAD proposed the forms. Each defect is in its lowest held charge, and a group such as OH is whole unless a note says otherwise. A layer's band edges are calculated apart, in the same functional on a k-mesh, and lined up by the potential at its inner atoms. They are the bulk material's, and lack a thin layer's confinement, though a monolayer's are those of the lone sheet. A crystal's have r²SCAN's shift from spin–orbit coupling, which nothing else has, and a glass's lie in the tails of its bands. Against 10 measured activation energies of H₂'s reaction with dangling bonds and of the H's loss, with zero-point terms, HSE06 was 0.35 eV off on average (16% of their size). That missed our marks, but beat predicting no change between like cases. The others' mean misses were: HISS 0.36 eV (17%), r²SCAN 0.39 eV (18%). At the Si and Ge of a channel, its barriers counted from H₂ in the gas were on average 0.33 eV too low (21%), and its energies to free an H atom 0.48 eV too high (18%). Some of the measured barriers count from H₂ dissolved in the oxide, which could move that first error by 0.1 eV (6%) either way. Those are all in Si, SiGe, SiC or SiO₂, and no other material's, passivant's or step's energy was checked. r²SCAN's anharmonic X–H stretches were on average 2.6% from 12 measured ones, some of them on free surfaces. That failed our check, as it did no better between like cases than predicting no change. Against 10 measured levels of dangling bonds at Si and SiC under SiO₂, HSE06 was 0.58 eV off on average (28% of the gap). That failed our check, as it did no better between like cases than predicting no change. On Si its +1/0 levels were on average 0.31 eV too low (28%), and its 0/−1 levels 0.13 eV too high (12%). On SiC those of a C adatom over a second-layer C, which may not be the measured centre, were 2.01 eV too high (62%). Against 46 measured levels of main-group defects in bulk crystals, placed in the middle of such stacks' channels, HSE06 gave a value for 43, and was 0.13 eV off on average (7% of the gap). That missed our marks, but beat predicting no change between like cases. Against 24 measured levels of transition metals placed likewise, HSE06 was 0.18 eV off on average (13% of the gap). That passed our check. Against 9 measured levels in insulators, which are less surely assigned, HSE06 gave a value for 7, and was 0.54 eV off on average (8% of the insulator's calculated gap), mostly too low. That missed our marks, but beat predicting no change between like cases. Against 36 measured valence offsets at insulators, HSE06 was 0.73 eV off on average (36% of their size), mostly too low. That missed our marks, but beat predicting no change between like cases. HSE06's isotropic hyperfine couplings were a median of 22% from 9 measured ones. That missed our marks, but beat predicting no change between like cases. For SiO₂ on strained Si₀.₅Ge₀.₅(001), the HSE06 barrier for electrons from Si₀.₅Ge₀.₅ into amorphous SiO₂, as a mean over its interfaces, is 0.70 eV (23%) under one laboratory's measurement. On SiO₂ on strained Si₀.₅Ge₀.₅(001): The disorder of so small a cell leaves a built-in field of about 0.5 V/nm in the film, in HSE06, which shifts its levels with depth."}], "members": [{"member": "0%: a dangling bond on Si, backed by three Si (a model of the Pb1 centre), with Si", "note": "The stack was built round an H atom at this site, so a larger passivant may have less room than one that was there as the insulator grew.", "HSE06": -4.57, "HISS": -4.8, "r²SCAN": -4.65}, {"member": "25%: a dangling bond on Si, backed by two Si and one Ge (a model of the Pb1 centre), with Si₀.₇₅Ge₀.₂₅", "note": "The stack was built round an H atom at this site, so a larger passivant may have less room than one that was there as the insulator grew.", "HSE06": -4.58, "HISS": -4.82, "r²SCAN": -4.66}, {"member": "50%: a dangling bond on Si, backed by two Si and one Ge (a model of the Pb1 centre), with Si₀.₅Ge₀.₅", "note": "The stack was built round an H atom at this site, so a larger passivant may have less room than one that was there as the insulator grew.", "HSE06": -4.57, "HISS": -4.81, "r²SCAN": -4.65}], "agreement": {"margin": 0.05, "all methods": {"on_each_member's_sign": {"agree": 3, "disagree": 0}, "on_each_pair's_order": {"agree": 0, "disagree": 0, "too_close_to_tell": 3}}, "HISS against HSE06": {"on_each_member's_sign": {"agree": 3, "disagree": 0}, "on_each_pair's_order": {"agree": 0, "disagree": 0, "too_close_to_tell": 3}, "mean_difference": -0.237, "mean_absolute_difference_as_percent_of_the_mean_size": 5.2, "mean_absolute_difference_in_changes_between_members_as_percent_of_their_mean_size": null}, "r²SCAN against HSE06": {"on_each_member's_sign": {"agree": 3, "disagree": 0}, "on_each_pair's_order": {"agree": 0, "disagree": 0, "too_close_to_tell": 3}, "mean_difference": -0.08, "mean_absolute_difference_as_percent_of_the_mean_size": 1.7, "mean_absolute_difference_in_changes_between_members_as_percent_of_their_mean_size": null}}}]}